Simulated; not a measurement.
{"formula": "YPtGa3", "space_group": "I4mm", "property": "relaxed structure and formation energy", "method": {"name": "r²SCAN", "program": "dft", "known_error": "On alloys and other crystals with few anions or none in our tests, it missed measured formation enthalpies by 0.05 eV per atom and volumes by 1.5% on average."}, "notes": ["A learned potential took the relaxation's first steps, and DFT finished it. No distortion of lower symmetry was looked for, except any that an order of spins or orbitals brings, so the crystal may be unstable against one.", "The values with spin–orbit coupling rest on a further run, with no atom moved. All the others leave it out.", "The hull is built from a list of measured and predicted phases of these elements, in the same method. Most of those were relaxed by a learned potential and then loosely by DFT, which in a few left the potential's cell as it was.", "In our tests the cohesive energies of 22 transition metals missed by 0.4 eV per atom on average, and a compound carries its elements' errors in proportion.", "The states at the Fermi level are averaged over about 0.1 eV.", "A label such as Ga1 counts that element's sites, in the structure's order.", "The formation energy is relative to hcp Y (ferromagnetic in r²SCAN, unlike the real metal; the moments lower it by about 40 meV per atom), fcc Pt and α-Ga."], "structure": {"cell": {"a": 4.196, "c": 10.653}, "sites": [["Y", "2a", 0, 0, 0], ["Pt", "2a", 0, 0, 0.3637], ["Ga", "2a", 0, 0, 0.5903], ["Ga", "4b", 0, 0.5, 0.239]], "relaxed_in": "r²SCAN", "before_relaxation": {"source": "a calculated one from the Alexandria database", "space_group": "I4mm", "cell": {"a": 4.231, "c": 10.752}, "sites": [["Y", "2a", 0, 0, 0], ["Pt", "2a", 0, 0, 0.3601], ["Ga", "2a", 0, 0, 0.5861], ["Ga", "4b", 0, 0.5, 0.2356]]}}, "values": {"formation_energy_eV_per_atom": -0.828, "energy_above_hull_meV_per_atom": 13, "cohesive_energy_eV_per_atom": 4.49, "band_gap_eV": 0.0, "states_at_fermi_level_per_eV_per_atom": 0.38, "unenhanced_sommerfeld_coefficient_mJ_per_K2_per_mol_of_atoms": 0.89, "density_g_per_cm3": 8.73, "volume_Å3_per_atom": 18.76, "magnetic_order": "none", "formation_energy_with_spin_orbit_eV_per_atom": -0.82, "band_gap_with_spin_orbit_eV": 0.0, "states_at_fermi_level_with_spin_orbit_per_eV_per_atom": 0.38, "dimensions_of_bonding": 3, "is_polar": true, "nearest_neighbours_Å": {"Pt–Ga": 2.41, "Y–Ga": 3.12}, "neighbours": {"Y": "12 Ga (4 at 3.12, 4 at 3.30 and 4 at 3.48 Å) and 4 Pt at 3.30 Å", "Pt": "5 Ga (1 at 2.41 and 4 at 2.48 Å) and 4 Y at 3.30 Å", "Ga1": "1 Pt at 2.41 Å, 4 Ga at 2.63 Å and 4 Y at 3.12 Å", "Ga2": "2 Pt at 2.48 Å, 6 Ga (2 at 2.63 and 4 at 2.97 Å) and 4 Y (2 at 3.30 and 2 at 3.48 Å) [distorted cuboctahedron]"}, "lowest_mixture_of_other_formulas": [{"formula": "YPt2Ga4", "space_group": "Pnma", "share_of_atoms": 0.7, "formation_energy_eV_per_atom": -0.869, "structure_is_from": "Alexandria"}, {"formula": "YGa2", "space_group": "P6/mmm", "share_of_atoms": 0.3, "formation_energy_eV_per_atom": -0.773, "structure_is_from": "the Materials Project"}], "energy_above_that_mixture_meV_per_atom": 13}, "notes_on_the_results": {"notes": ["Learned potentials relaxed some other structures of this formula and put them higher, and DFT didn't calculate them. The nearest is in space group I-4m2, and is estimated to lie about 60 meV per atom higher.", "The relaxed crystal is itself among the listed phases, one from Alexandria.", "No lower state came from starting with parallel or opposed spins."]}, "run_times": {"relaxation_and_ground_state": ["The learned potential PET-MAD, first guess at the structure, which DFT may not use (5 atoms): 15 s on 4 vCPUs (AMD EPYC).", "r²SCAN single point, 10 runs: from 5 s (5 atoms, 392 k-points, light settings) to 31 s (10 atoms, 200 k-points, spin-polarised, light settings) on 4 vCPUs, summing to 2.6 min.", "r²SCAN single point (10 atoms, 288 k-points, spin-polarised, light settings): 15 s on 16 vCPUs (AMD EPYC).", "r²SCAN relaxation (5 atoms, 400 k-points, 4 steps): 22 s on 4 vCPUs (AMD EPYC).", "r²SCAN single point with band energies (5 atoms, 512 k-points, bands at 210 k-points): 16 s on 4 vCPUs (AMD EPYC).", "r²SCAN single point with density of states (5 atoms, 243 k-points, 1,944-point k-mesh for the density of states): 23 s on 4 vCPUs (AMD EPYC).", "r²SCAN+SOC single point with density of states (5 atoms, 243 k-points, 1,944-point k-mesh for the density of states): 34 s on 16 vCPUs (Intel Xeon).", "Together these used 29 vCPU-minutes."]}}